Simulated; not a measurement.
{"property": "formation energy and charge levels of a defect in a 2D semiconductor or insulator", "host": "monolayer GaSe (GaSe type)", "formula": "GaSe", "defect": "the atoms of CO on a site of Se", "symbol": "CO_Se", "series": ["Groups on a site of Se, in monolayer GaSe, with what is put in changing", "Monolayers with CO on the site of an anion, with the host changing"], "method": "Plane-wave PAW DFT in our DFT code, on a free-standing monolayer that repeats only in its plane, with no symmetry and no vibrations. r²SCAN+rVV10 made 82 rough relaxations in a cell of 48 sites at one k-point, from different sites, remade bonds, random moves and net spins, and from the lowest neutral shapes among 120 relaxations in a learned potential. The search had no starts from the learned potential PET-MAD. In 3,051 other cases its starts gave a neutral form over 0.1 eV (4% of a typical gap) below the other first starts' in 1.0%, and such a form of another defect in 2.4%. That test covered only neutral states. r²SCAN+rVV10 relaxed the lowest few at each charge in the main cell of 144 sites at Γ, and HSE06, which has no dispersion here, relaxed the lowest few of those, and each charge's shape at the next. r²SCAN+rVV10 also tried HSE06's lowest. rev-vdW-DF2 relaxed only r²SCAN+rVV10's lowest, or failing that HSE06's. Each of these three functionals has its own lattice, which is held. Forces were brought under 0.025 eV/Å. The charges from −2 to +2 were tried. The screened hybrid is a single point on HSE06's structure. It is r²SCAN with a share of exact exchange that follows the sheet's calculated screening, from 13% at short range to 100% at long range. Spin–orbit coupling is only in the values that name it, which are single points with any moment along the normal. Each listed charge's lowest state in the main cell was tested by our DFT code's search for lower electronic states. A charged cell is corrected to a lone defect by our own form of the dielectric-slab correction (after Komsa and others, Phys. Rev. X 4, 031044), with r²SCAN+rVV10's static polarisabilities and the far atoms' potentials.", "lab_check_and_known_error": "This kind missed its lab check for levels, sites and ionisation energies, and passed it for the type of doping. The levels were measured by tunnelling in Mo and W dichalcogenides on substrates, while these sheets are free, and are themselves uncertain by 0.1 to 0.35 eV. With spin–orbit shifts added, HSE06's one-electron levels missed 21 measured depths by 0.30 eV on average (14% of the gap, against a mark of 10%), mostly by being shallower, and ordered 87% of clearly different pairs rightly. Its charge transition levels missed 12 by 0.29 eV (15%), the screened hybrid's by 0.27 (14%), and both ordered only 55% rightly. HSE06 had the measured type of doping in 24 of 26 cases, and the site, shape or spin in 10 of 14, some of them measured on thicker crystals, and two hosts' ionisation energies missed by 3% on average. Before doubtful measurements were set aside those were 25 of 29, 10 of 15 and, for three hosts, 6%. No formation energy was checked against a measurement. In r²SCAN+rVV10, and mostly in Mo and W dichalcogenides, a cell about twice as large moved formation energies and levels by 0.02 eV on average (under 1% of the mean energy or gap), though a shallow carrier's can move by 0.2. In that functional VASP repeated 49 formation energies to 0.02 eV on average (0.7% of their mean size), and 99 levels to under 0.01 eV (0.3% of the gap). In 59 cases from across this kind, a search with three times the starts found an HSE06 state that was over 0.1 eV lower (4% of a typical gap) at 10 of 195 charges, by up to 0.85 eV, though at none in a Mo or W dichalcogenide.", "definitions": "A defect counts as named while its guests stay near their sites and no other atom leaves its own by most of a bond. Other defects of the same atoms, such as swaps, weren't searched in full. Charge transition levels are thermodynamic, between the lowest shapes and spins found at each charge, and include the weakly screened energy of charging a sheet in vacuum. Of the band gaps, only the screened hybrid's and G₀W₀'s have that energy too, so a level just beyond another method's edge (a negative depth) can be inside a free sheet's gap. The screened hybrid's depths can be a few tenths of an eV too large, as its gap is mostly wider than G₀W₀'s and lacks spin–orbit coupling. A substrate or a dielectric would narrow the gap, and make donors and acceptors shallower. A carrier spreads over the cell if its mean weight on the outer half of the atoms is over 60% of that on all. A charge that is only such a carrier isn't counted, and a method that doesn't hold a charge has no value for its levels. A defect that is positive at mid-gap acts as a donor, and one that is negative as an acceptor, while a neutral one may still be a deep trap. There two charges are given where a level lies within 0.1 eV, and a neutral defect's spread carrier counts as given up. The screening length is 2π times the in-plane polarisability. One-electron levels are Kohn–Sham eigenvalues above that method's valence band, aligned by the far atoms with no charge correction. They're among the ten bands on either side of the last filled one, less those that spread over the cell. Without spin or spin–orbit coupling each holds two electrons. HSE06's solid reservoirs have r²SCAN+rVV10's cells, which are scaled to its own minimum unless they hold layers, chains or molecules. In a limit that is rich in one of the host's elements, the monolayer sets the other's, and no further compound is considered. A method in which the monolayer is unstable against its elements has no such limits. Heights count from the bent sheet, and nearest atoms are in Å from the defect's middle, with z along the normal. Moments are Hirshfeld's. A small v is a vacancy.", "notes": ["CO_Se(-1) is counted, in r²SCAN+rVV10 and the runs that start from it, with another shape. There: One C lies 0.25 Å inwards from a site of Se, with 1 O at 1.25 Å and 3 Ga at 2.08 (×2) and 2.14 Å. One O lies 0.99 Å outwards and 0.10 Å sideways from a site of Se, with 1 C at 1.25 Å. Around a taken site of Se, Ga–Ga has closed from 3.75 to 3.25 Å and Ga–Ga has closed from 3.75 to 3.27 Å.", "In the screened hybrid the charge -2 is stable over less than 0.15 eV, which is within the method's error."], "host_values": {"lattice_constants_Å": {"HSE06": [3.776], "r²SCAN+rVV10": [3.751], "rev-vdW-DF2": [3.793]}, "bonds_in_HSE06_Å": {"Ga–Ga": [2.46], "Ga–Se": [2.47]}, "band_gap_eV": {"HSE06": 2.85, "screened hybrid": 3.74, "r²SCAN+rVV10": 2.59, "rev-vdW-DF2": 1.86, "r²SCAN+rVV10 with spin–orbit coupling": 2.57, "G₀W₀ from r²SCAN, on HSE06's structure": 3.68}, "valence_band_from_the_vacuum_eV": {"HSE06": -6.31, "screened hybrid": -6.79, "r²SCAN+rVV10": -6.08, "rev-vdW-DF2": -6.02, "r²SCAN+rVV10 with spin–orbit coupling": -6.06}, "static_screening_length_in_r²SCAN+rVV10_Å": 37.5, "carriers_trapped_by_the_perfect_sheet": {"about": "In the same cells and methods, the sheet with no defect was searched for a pair of holes or of electrons that traps itself, from joined atoms and broken bonds, and in HSE06 for a single carrier, from a few distortions. A positive depth means that they are lower trapped than in the band, and a negative one that the state is metastable. No barrier to trapping was calculated, and none of this was checked against a measurement.", "states": [{"carriers": "two electrons", "structure_in_HSE06": "One Ga lies 0.44 Å inwards and 0.91 Å sideways from a site of Ga, with 2 Ga at 2.42 and 2.65 Å and 2 Se at 2.49 Å. From it, that site's other neighbours are 1 Se at 3.48 Å. One Ga lies 0.45 Å inwards and 0.92 Å sideways from a site of Ga, with 2 Ga at 2.42 and 2.65 Å and 2 Se at 2.48 and 2.50 Å. From it, that site's other neighbours are 1 Se at 3.50 Å. Those two sites are 4.51 Å apart.", "transition": "(0/-2)", "below_the_conduction_band_eV": {"HSE06": -0.55, "screened hybrid": -0.11, "r²SCAN+rVV10": -0.57}}, {"carriers": "a hole", "structure_in_HSE06": "No bond is made or broken. The largest moment is 0.08 μB, on Se.", "transition": "(+1/0)", "above_the_valence_band_eV": {"HSE06": -0.27, "screened hybrid": 0.17}}, {"carriers": "two holes", "structure_in_HSE06": "Of the host's atoms, these have drawn apart: Ga–Ga from 2.46 to 4.26 Å.", "transition": "(+2/0)", "above_the_valence_band_eV": {"HSE06": -0.57, "screened hybrid": -0.21, "r²SCAN+rVV10": -0.91}}]}, "formation_energy_eV_per_formula_unit": {"HSE06": -1.42, "r²SCAN+rVV10": -1.26, "rev-vdW-DF2": -1.06}}, "formation_energy_when_neutral_eV": {"from graphite, O₂ gas and solid Se (P3_121)": {"HSE06": 1.7, "r²SCAN+rVV10": 1.48, "rev-vdW-DF2": 1.22}, "on the two limits": "They are lower bounds, since a guest's own compounds with the host's elements may form first, which can raise them by several eV.", "Ga-rich, with C from graphite and O from O₂ gas": {"HSE06": 0.28, "r²SCAN+rVV10": 0.23, "rev-vdW-DF2": 0.16}, "Se-rich, with C from graphite and O from O₂ gas": {"HSE06": 1.7, "r²SCAN+rVV10": 1.48, "rev-vdW-DF2": 1.22}}, "charge_with_the_Fermi_level_at_mid_gap": {"HSE06": "0", "screened hybrid": "0", "r²SCAN+rVV10": "0", "rev-vdW-DF2": "0"}, "charges_stable_within_the_gap": {"HSE06": [1, 0, -1], "screened hybrid": [1, 0, -1, -2]}, "charge_transition_levels": [{"transition": "(+2/+1)", "from_the_vacuum_eV": {"HSE06": -6.62, "screened hybrid": -6.87, "r²SCAN+rVV10": -6.86, "rev-vdW-DF2": -6.72, "r²SCAN+rVV10 with spin–orbit coupling": -6.86}, "above_the_valence_band_eV": {"HSE06": -0.31, "screened hybrid": -0.08, "r²SCAN+rVV10": -0.78, "rev-vdW-DF2": -0.71, "r²SCAN+rVV10 with spin–orbit coupling": -0.8}, "below_the_conduction_band_eV": {"HSE06": 3.16, "screened hybrid": 3.82, "r²SCAN+rVV10": 3.37, "rev-vdW-DF2": 2.57, "r²SCAN+rVV10 with spin–orbit coupling": 3.37}, "notes_on_the_results": {"caution": ["In HSE06 and the screened hybrid the perfect sheet's own level for trapped holes is deeper than this one or within 0.2 eV of it, so in this step the defect holds them little better, if at all."]}}, {"transition": "(+1/0)", "from_the_vacuum_eV": {"HSE06": -5.95, "screened hybrid": -6.03, "r²SCAN+rVV10": -5.92, "rev-vdW-DF2": -5.94, "r²SCAN+rVV10 with spin–orbit coupling": -5.92}, "above_the_valence_band_eV": {"HSE06": 0.36, "screened hybrid": 0.76, "r²SCAN+rVV10": 0.16, "rev-vdW-DF2": 0.07, "r²SCAN+rVV10 with spin–orbit coupling": 0.14}, "below_the_conduction_band_eV": {"HSE06": 2.49, "screened hybrid": 2.98, "r²SCAN+rVV10": 2.43, "rev-vdW-DF2": 1.79, "r²SCAN+rVV10 with spin–orbit coupling": 2.43}}, {"transition": "(0/-1)", "caution": "Some of these results are doubtful; see the notes after them.", "from_the_vacuum_eV": {"HSE06": -3.89, "screened hybrid": -4.03, "r²SCAN+rVV10": -4.05, "rev-vdW-DF2": -4.23, "r²SCAN+rVV10 with spin–orbit coupling": -4.05}, "above_the_valence_band_eV": {"HSE06": 2.42, "screened hybrid": 2.77, "r²SCAN+rVV10": 2.03, "rev-vdW-DF2": 1.79, "r²SCAN+rVV10 with spin–orbit coupling": 2.01}, "below_the_conduction_band_eV": {"HSE06": 0.43, "screened hybrid": 0.97, "r²SCAN+rVV10": 0.56, "rev-vdW-DF2": 0.07, "r²SCAN+rVV10 with spin–orbit coupling": 0.56}, "notes_on_the_results": {"caution": ["At the charge -1, r²SCAN+rVV10 has another shape or spin than HSE06, and rev-vdW-DF2 starts from that."]}}, {"transition": "(-1/-2)", "caution": "Some of these results are doubtful; see the notes after them.", "from_the_vacuum_eV": {"HSE06": -3.18, "screened hybrid": -3.08, "r²SCAN+rVV10": -3.26, "rev-vdW-DF2": -3.59, "r²SCAN+rVV10 with spin–orbit coupling": -3.26}, "above_the_valence_band_eV": {"HSE06": 3.13, "screened hybrid": 3.71, "r²SCAN+rVV10": 2.82, "rev-vdW-DF2": 2.43, "r²SCAN+rVV10 with spin–orbit coupling": 2.8}, "below_the_conduction_band_eV": {"HSE06": -0.29, "screened hybrid": 0.02, "r²SCAN+rVV10": -0.23, "rev-vdW-DF2": -0.56, "r²SCAN+rVV10 with spin–orbit coupling": -0.23}, "notes_on_the_results": {"caution": ["In the screened hybrid the perfect sheet's own level for trapped electrons is deeper than this one or within 0.2 eV of it, so in this step the defect holds them little better, if at all. At the charge -1, r²SCAN+rVV10 has another shape or spin than HSE06, and rev-vdW-DF2 starts from that."]}}], "agreement_of_the_methods": "HSE06, r²SCAN+rVV10 and rev-vdW-DF2 agree on the sign of the formation energy from the elements, and span 0.48 eV, or 28% of the largest. HSE06, screened hybrid, r²SCAN+rVV10 and rev-vdW-DF2 agree on its charge at mid-gap. From the vacuum, the 4 functionals' (+2/+1) levels span 0.25 eV, or 9% of HSE06's gap. From the vacuum, the 4 functionals' (+1/0) levels span 0.11 eV, or 4% of HSE06's gap. From the vacuum, the 4 functionals' (0/-1) levels span 0.34 eV, or 12% of HSE06's gap. From the vacuum, the 4 functionals' (-1/-2) levels span 0.51 eV, or 18% of HSE06's gap.", "states": [{"charge": 2, "method": "HSE06", "net_spin_μB": 0, "structure": "One C lies 0.44 Å outwards and 0.75 Å sideways from a site of Se, with 1 O at 1.12 Å and 1 Ga at 2.33 Å. From it, that site's other neighbours are 2 Ga at 3.61 Å. One O lies 1.43 Å outwards and 0.21 Å sideways from a site of Se, with 1 C at 1.12 Å.", "Bader_charges_e": ["C +1.11", "O -1.13"], "one_electron_levels_in_the_gap_eV": {"HSE06": ["1.63: empty, 58% on Ga, 23% on Se, 13% on C, 5% on O", "2.17: empty, 55% on Ga, 24% on Se, 14% on C, 6% on O", "2.59: empty, 45% on Ga, 35% on Se, 14% on C, 6% on O", "2.72: empty, 46% on Ga, 29% on Se, 17% on C, 8% on O", "2.82: empty, 62% on Ga, 36% on Se"], "r²SCAN+rVV10 with spin–orbit coupling": ["1.02 (×2): empty", "1.45 (×2): empty", "2.05 (×2): empty", "2.16 (×2): empty", "2.39 (×2): empty", "2.45 (×2): empty", "2.48 (×2): empty"]}, "charge_correction_eV": 2.92, "nearest_atoms": ["C 0.00 -0.27 2.78", "O 0.00 0.27 3.76", "Ga 0.00 -1.99 1.20", "Ga -2.33 1.83 1.00", "Ga 2.34 1.83 1.00", "Se -1.92 -2.83 2.41", "Se 1.93 -2.83 2.41", "Se 3.76 0.49 2.38", "Se -3.76 0.49 2.38", "Se -1.88 3.74 2.36", "Se 1.88 3.74 2.36"]}, {"charge": 1, "method": "HSE06", "net_spin_μB": 1, "structure": "One C lies 0.59 Å inwards and 0.43 Å sideways from a site of Se, with 1 O at 1.18 Å and 2 Ga at 2.20 Å. From it, that site's other neighbours are 1 Ga at 3.14 Å. One O lies 0.13 Å inwards and 0.66 Å sideways from a site of Se, with 1 C at 1.18 Å.", "largest_moments_μB": ["C 0.26", "O 0.25", "Ga 0.11", "Ga 0.11"], "Bader_charges_e": ["C +0.61", "O -1.21"], "one_electron_levels_in_the_gap_eV": {"HSE06": ["2.24: up, empty, 44% on C, 25% on Ga, 16% on O, 16% on Se", "2.67: up, empty, 60% on Ga, 37% on Se", "1.22: down, empty, 37% on Ga, 23% on C, 20% on Se, 19% on O", "2.38: down, empty, 40% on C, 28% on Ga, 17% on Se, 14% on O", "2.68: down, empty, 59% on Ga, 38% on Se"], "r²SCAN+rVV10 with spin–orbit coupling": ["0.60: empty", "1.49: empty", "1.62: empty", "2.33 (×2): empty"]}, "charge_correction_eV": 0.73, "nearest_atoms": ["C 0.47 -0.27 1.77", "O -0.47 0.27 2.23", "Ga 0.23 -2.37 1.16", "Ga 2.17 0.98 1.16", "Ga -2.19 1.27 1.13", "Se -3.76 -0.03 2.41", "Se -1.85 3.27 2.41", "Se 3.94 -0.10 2.40", "Se 2.06 -3.36 2.40", "Ga 0.13 -2.27 -1.30", "Ga 2.03 1.03 -1.30", "Se 1.95 3.12 2.36", "Se -1.73 -3.25 2.36"]}, {"charge": 0, "method": "HSE06", "net_spin_μB": 0, "structure": "One C lies 0.62 Å inwards and 0.42 Å sideways from a site of Se, with 1 O at 1.24 Å and 2 Ga at 2.05 Å. From it, that site's other neighbours are 1 Ga at 3.00 Å. One O lies 0.29 Å inwards and 0.78 Å sideways from a site of Se, with 1 C at 1.24 Å and 1 Ga at 1.96 Å.", "Bader_charges_e": ["C +0.31", "O -1.28"], "one_electron_levels_in_the_gap_eV": {"HSE06": ["0.32: filled, 37% on Ga, 28% on Se, 19% on C, 15% on O", "2.57: empty, 40% on C, 28% on Ga, 19% on Se, 14% on O"], "r²SCAN+rVV10 with spin–orbit coupling": ["0.42 (×2): filled", "1.91 (×2): empty"]}, "nearest_atoms": ["C 0.52 -0.30 1.79", "O -0.52 0.30 2.11", "Ga -2.03 1.18 1.22", "Ga 0.32 -2.27 1.28", "Ga 2.12 0.87 1.28", "Se -3.73 -0.05 2.42", "Se -1.81 3.27 2.43", "Se 4.03 -0.14 2.42", "Se 2.15 -3.41 2.42", "Ga 0.20 -2.31 -1.18", "Ga 2.10 1.00 -1.18", "Ga -1.76 1.03 -1.23", "Se 2.00 3.09 2.40", "Se -1.67 -3.27 2.40"]}, {"charge": -1, "method": "HSE06", "net_spin_μB": 1, "structure": "One C lies 0.49 Å inwards and 0.36 Å sideways from a site of Se, with 1 O at 1.33 Å and 2 Ga at 1.98 Å. From it, that site's other neighbours are 1 Ga at 2.73 Å. One O lies 0.08 Å outwards and 0.83 Å sideways from a site of Se, with 1 C at 1.33 Å and 1 Ga at 1.86 Å.", "largest_moments_μB": ["C 0.53", "O 0.15", "Ga 0.05", "Ga 0.05"], "Bader_charges_e": ["C -0.11", "O -1.24"], "one_electron_levels_in_the_gap_eV": {"HSE06": ["0.03 (×3): up, filled, 63% on Se, 35% on Ga", "0.64: up, filled, 35% on Ga, 22% on O, 22% on Se, 20% on C", "1.61: up, filled, 47% on C, 21% on Ga, 17% on Se, 15% on O", "0.04 (×2): down, filled, 64% on Se, 36% on Ga", "0.08: down, filled, 62% on Se, 36% on Ga", "0.81: down, filled, 36% on Ga, 22% on O, 21% on C, 21% on Se"], "r²SCAN+rVV10 with spin–orbit coupling": ["0.01 (×2): filled", "0.06 (×3): filled", "0.08: filled", "0.79: filled", "1.03: filled", "1.21: filled", "1.83: empty"]}, "charge_correction_eV": 0.74, "nearest_atoms": ["C 0.52 -0.30 1.95", "O -0.52 0.30 2.53", "Ga -1.80 1.04 1.42", "Ga 0.32 -2.16 1.31", "Ga 2.03 0.81 1.31", "Se -3.71 -0.11 2.47", "Se -1.76 3.27 2.47", "Se 4.05 -0.16 2.40", "Se 2.17 -3.42 2.40", "Se -1.64 -3.31 2.42", "Se 2.05 3.08 2.42", "Ga 0.24 -2.34 -1.15", "Ga 2.15 0.96 -1.15", "Ga -1.62 0.94 -1.06"], "next_states_found": [{"higher_by_eV": {"HSE06": 0.01}, "net_spin_μB": 1, "structure": "One C lies 0.24 Å inwards from a site of Se, with 1 O at 1.25 Å and 3 Ga at 2.09 (×2) and 2.15 Å. One O lies 1.01 Å outwards and 0.12 Å sideways from a site of Se, with 1 C at 1.25 Å. Around a taken site of Se, Ga–Ga has closed from 3.78 to 3.26 Å and Ga–Ga has closed from 3.78 to 3.29 Å."}]}, {"charge": -2, "method": "HSE06", "net_spin_μB": 0, "structure": "One C lies 0.09 Å inwards from a site of Se, with 1 O at 1.24 Å and 3 Ga at 2.08 Å. One O lies 1.16 Å outwards from a site of Se, with 1 C at 1.24 Å. Around a taken site of Se, Ga–Ga has closed from 3.78 to 3.17 Å (×3).", "Bader_charges_e": ["C +0.08", "O -1.21"], "one_electron_levels_in_the_gap_eV": {"HSE06": ["0.12: filled, 63% on Se, 35% on Ga", "0.16 (×2): filled, 64% on Se, 35% on Ga", "1.68 (×2): filled, 38% on Ga, 29% on O, 20% on Se, 13% on C"], "r²SCAN+rVV10 with spin–orbit coupling": ["0.14 (×4): filled", "0.16 (×2): filled", "1.67 (×4): filled"]}, "charge_correction_eV": 3.03, "nearest_atoms": ["C 0.00 0.00 2.32", "O 0.00 0.00 3.56", "Ga 1.58 0.92 1.32", "Ga -0.01 -1.83 1.32", "Ga -1.59 0.92 1.32", "Se 3.73 0.00 2.40", "Se 1.86 -3.24 2.40", "Se -1.87 3.24 2.40", "Se 1.87 3.24 2.40", "Se -3.74 0.00 2.40", "Se -1.87 -3.24 2.40"], "next_states_found": [{"higher_by_eV": {"HSE06": 0.79}, "net_spin_μB": 0, "structure": "One C lies 0.74 Å inwards and 0.06 Å sideways from a site of Se, with 1 O at 1.28 Å and 2 Ga at 2.00 Å. From it, that site's other neighbours are 1 Ga at 2.74 Å. One O lies 0.92 Å sideways from a site of Se, with 1 C at 1.28 Å and 1 Ga at 1.96 Å. The sheet bends by 0.3 Å across the cell."}]}], "lowest_neutral_shapes_of_the_search": [{"method": "r²SCAN+rVV10, roughly, in the small cell", "above_the_lowest_eV": 0.0, "net_spin_μB": 0, "structure": "One C lies 0.62 Å inwards and 0.41 Å sideways from a site of Se, with 1 O at 1.25 Å and 2 Ga at 2.04 Å. From it, that site's other neighbours are 1 Ga at 2.94 Å. One O lies 0.24 Å inwards and 0.78 Å sideways from a site of Se, with 1 C at 1.25 Å and 1 Ga at 1.95 Å."}, {"method": "r²SCAN+rVV10, roughly, in the small cell", "above_the_lowest_eV": 0.77, "net_spin_μB": 2, "structure": "One C lies 0.50 Å inwards and 0.39 Å sideways from a site of Se, with 1 O at 1.28 Å and 2 Ga at 2.06 Å. From it, that site's other neighbours are 1 Ga at 2.82 Å. One O lies 0.77 Å sideways from a site of Se, with 1 C at 1.28 Å and 1 Ga at 1.94 Å."}], "run_times": ["r²SCAN+rVV10 single point in our DFT code (48 atoms): 17 s on 4 vCPUs (AMD EPYC).", "r²SCAN+rVV10 rough relaxations of the search, up to eight in turn, in our DFT code, 16 runs (49 atoms): 99 to 1,875 s each on 4 vCPUs (AMD EPYC 9755).", "relaxations with a learned potential, and not DFT (49 atoms): 15 s on one shared H100.", "r²SCAN+rVV10 single point in our DFT code, 6 runs (144 to 145 atoms): 81 to 376 s each on 16 vCPUs (AMD EPYC, AMD EPYC 9755, Intel Xeon 6975P-C).", "r²SCAN+rVV10 relaxation in our DFT code, 9 runs (145 atoms): 223 to 1,131 s each on 16 vCPUs (AMD EPYC 9755, Intel Xeon 6975P-C).", "HSE06 single point in our DFT code (144 atoms): 18 s on one H200.", "HSE06 relaxation in our DFT code, 15 runs (145 atoms): 21 to 92 s each on one H100.", "HSE06 search for a lower electronic state in our DFT code, 6 runs (145 atoms): 69 to 86 s each on one H100.", "r²SCAN+rVV10 search for a lower electronic state in our DFT code, in which at least one calculation stopped for want of memory, 3 runs (145 atoms): 393 to 476 s each on 16 vCPUs (AMD EPYC 9755).", "r²SCAN+rVV10 search for a lower electronic state in our DFT code, 3 runs (145 atoms): 19 to 25 s each on one H100.", "screened hybrid single point in our DFT code (144 atoms): 58 s on one H200.", "screened hybrid single point with a search for a lower electronic state in our DFT code, 5 runs (145 atoms): 85 to 219 s each on one H100.", "rev-vdW-DF2 single point in our DFT code (144 atoms): 75 s on 16 vCPUs (AMD EPYC).", "rev-vdW-DF2 relaxation with a search for a lower electronic state in our DFT code, 5 runs (145 atoms): 321 to 936 s each on 16 vCPUs (AMD EPYC 9755).", "r²SCAN+rVV10 spin–orbit single point in our DFT code (144 atoms): 21 s on one H200.", "r²SCAN+rVV10 spin–orbit single point with a search for a lower electronic state in our DFT code, 5 runs (145 atoms): 19 to 80 s each on one H100.", "r²SCAN+rVV10 search for a lower electronic state in our DFT code, 3 runs (145 atoms): 978 to 1,073 s each on 16 vCPUs (AMD EPYC 9755).", "r²SCAN+rVV10 single point in our DFT code, in which at least one calculation stopped for want of memory (145 atoms): 354 s on 16 vCPUs (AMD EPYC 9755).", "r²SCAN+rVV10 single point in our DFT code (145 atoms): 15 s on one H100."]}